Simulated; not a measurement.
{"formula": "Sr2CaPtO6", "space_group": "P2_1/c", "property": "band gap", "method": {"name": "HSE06, without phonons or spin–orbit coupling", "program": "dft", "known_error": "In our one test on a magnet of a 4d or 5d metal HSE06's gap was about 2 eV wider than the measured one, and in 44 magnetic insulators of 3d metals it missed by 0.7 eV on average."}, "notes": ["The least direct gap is taken within one spin.", "HSE06 with spin–orbit coupling isn't set up here for magnets.", "Spin–orbit coupling, which is left out, may change this gap.", "Coordinates of k are in the reciprocal axes of the conventional cell.", "The remaining notes are on the crystal's structure and ground state.", "Without a U, r²SCAN can turn an insulating oxide or halide with moments into a metal.", "The magnetic orders were compared without spin–orbit coupling, which is strong on Pt, and can change which is lowest.", "r²SCAN can give a metal moments that are too large, or that the real one lacks, and can choose the wrong order."], "caution": "Some of these results are doubtful; see the notes after them.", "structure": {"cell": {"a": 5.76, "b": 5.857, "c": 9.974, "beta": 124.85}, "sites": [["Sr", "4e", 0.2597, 0.0439, 0.75], ["Ca", "2a", 0, 0, 0], ["Pt", "2d", 0.5, 0, 0.5], ["O", "4e", 0.1921, 0.0215, 0.2696], ["O", "4e", 0.2682, 0.6917, 0.0391], ["O", "4e", 0.3558, 0.229, 0.0436]], "relaxed_in": "r²SCAN", "starting_structure": "a calculated one from the Alexandria database"}, "values": {"band_gap_eV": 0.31, "gap_type": "indirect", "valence_top_at": "zone-boundary point k = (0.5, 0, 0)", "conduction_bottom_at": "Γ", "least_direct_gap_eV": 0.67, "least_direct_gap_at": "zone-boundary point k = (0.5, 0, 0)", "band_gap_with_spin_orbit_eV": null, "sizes_of_the_largest_moments_within_atomic_spheres_μB": {"Pt": 0.7, "O": 0.18}}, "ground_state": {"method": "r²SCAN", "program": "dft", "energy_above_hull_meV_per_atom": 26, "band_gap_eV": 0.0, "band_gap_with_spin_orbit_eV": 0.0, "magnetic_order": "ferromagnetic"}, "notes_on_the_results": {"notes": ["Both edges belong to the minority spin.", "HSE06 can hold up moments and open a false gap in a compound of a 4d or 5d metal that is really a metal, as many ruthenates and molybdates are.", "The remaining notes are on the crystal's structure and ground state.", "Spin–orbit coupling takes the ground state's density of states at the Fermi level from 0.38 to 0.26 per eV per atom.", "By the formula's charges, its Pt has four 5d electrons, and in an octahedron spin–orbit coupling usually leaves such an ion with no moment (J = 0). So the real crystal may well have no moments on Pt, and no order of them. In our tests K₂OsBr₆ and Ba₂YIrO₆ kept their moments even with the coupling, though both are really non-magnetic (Warzanowski et al., doi:10.1103/PhysRevB.108.125120, 2023; and Hammerath et al., arXiv:1707.06027, 2017)."]}, "run_times": {"this_property": ["HSE06 single point with band energies, 2 runs (20 atoms, 60 k-points, spin-polarised): 2.8 min (bands at 5 k-points) and 3.0 min (bands at 15 k-points) on 16 vCPUs (AMD EPYC).", "PBEsol+U single point, 4 runs (20 atoms, 8 k-points, spin-polarised): 12 to 14 s each on 4 vCPUs (AMD EPYC), summing to 51 s.", "PBEsol+U search for the lowest filling of the orbitals (20 atoms, 8 k-points, spin-polarised, light settings): 91 s on 4 vCPUs (AMD EPYC).", "HSE06 single point with band energies (20 atoms, 60 k-points, bands at 15 k-points, spin-polarised): 23 min on 16 vCPUs (AMD EPYC).", "Together these used 7.9 vCPU-hours."]}}